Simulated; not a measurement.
{"formula": "Mg6MnCrO8", "space_group": "P4/mmm", "property": "electric field gradients and quadrupole couplings", "method": {"name": "r²SCAN+U (U = 1.7 eV on Mn and 1 eV on Cr)", "program": "dft", "known_error": "In our tests on 74 crystals, none a known magnet or with a U, 83 quadrupole couplings lay typically 10% from the measured ones, but small ones can be far off, and in four salts with nearly degenerate d orbitals Fe's Mössbauer splittings were mostly 1.6 to 3 times too large."}, "notes": ["The gradients are for atoms at rest. Vzz is the tensor's principal value of largest size. A coupling is the size of eQVzz/h, for the isotope's tabulated quadrupole moment Q (Stone, IAEA, INDC(NDS)-0833, 2021). A site's number counts its element's sites in the structure's order.", "The gradients are those of the magnetic state, whose order, uneven filling of the orbitals or slight distortion can give a site a gradient or an asymmetry that the structure's symmetry forbids. Where it makes a site's atoms differ, the largest is given. An NQR line leaves out the hyperfine field of that order, which would split it.", "The remaining notes are on the crystal's structure and ground state.", "r²SCAN+U can choose the wrong magnetic order, or give one to a crystal that really has none."], "caution": "The crystal's structure or ground state is in some doubt; see the notes after the results.", "structure": {"cell": {"a": 4.295, "c": 8.453}, "sites": [["Mg", "1a", 0, 0, 0], ["Mg", "1b", 0, 0, 0.5], ["Mg", "4i", 0, 0.5, 0.2525], ["Mn", "1c", 0.5, 0.5, 0], ["Cr", "1d", 0.5, 0.5, 0.5], ["O", "2e", 0, 0.5, 0.5], ["O", "2f", 0, 0.5, 0], ["O", "2g", 0, 0, 0.2497], ["O", "2h", 0.5, 0.5, 0.2547]], "relaxed_in": "r²SCAN+U (U = 1.7 eV on Mn and 1 eV on Cr)", "starting_structure": "a calculated one from the Materials Project"}, "values": {"sites": {"Mg1": {"Vzz_1e21_V_per_m2": -0.51, "asymmetry": 0.0, "isotope": "25Mg", "quadrupole_coupling_size_MHz": 2.44, "highest_NQR_line_MHz": 0.731}, "Mg2": {"Vzz_1e21_V_per_m2": -0.34, "asymmetry": 0.0, "isotope": "25Mg", "quadrupole_coupling_size_MHz": 1.64, "highest_NQR_line_MHz": 0.491}, "Mg3": {"Vzz_1e21_V_per_m2": -0.43, "asymmetry": 0.36, "isotope": "25Mg", "quadrupole_coupling_size_MHz": 2.08, "highest_NQR_line_MHz": 0.609}, "Mn": {"Vzz_1e21_V_per_m2": 0.95, "asymmetry": 0.0, "Vzz_axis": "along c (towards a neighbouring O)", "isotope": "55Mn", "quadrupole_coupling_size_MHz": 7.57, "highest_NQR_line_MHz": 2.27}, "Cr": {"Vzz_1e21_V_per_m2": 4.8, "asymmetry": 0.0, "isotope": "53Cr", "quadrupole_coupling_size_MHz": 17.4, "highest_NQR_line_MHz": 8.71}, "O1": {"Vzz_1e21_V_per_m2": 2.01, "asymmetry": 0.16, "isotope": "17O", "quadrupole_coupling_size_MHz": 1.24, "highest_NQR_line_MHz": 0.371}, "O2": {"Vzz_1e21_V_per_m2": 0.83, "asymmetry": 0.13, "isotope": "17O", "quadrupole_coupling_size_MHz": 0.513, "highest_NQR_line_MHz": 0.153}, "O3": {"Vzz_1e21_V_per_m2": -0.28, "asymmetry": 0.0, "isotope": "17O", "quadrupole_coupling_size_MHz": 0.173, "highest_NQR_line_MHz": 0.052}, "O4": {"Vzz_1e21_V_per_m2": 1.81, "asymmetry": 0.0, "isotope": "17O", "quadrupole_coupling_size_MHz": 1.12, "highest_NQR_line_MHz": 0.336}}}, "ground_state": {"method": "r²SCAN+U", "program": "dft", "energy_above_hull_meV_per_atom": 98, "magnetic_order": "ferromagnetic"}, "notes_on_the_results": {"notes": ["By Löwdin's projections, Mn's d orbitals hold 5.29 electrons, and dxy + dx²−y² − (dxz + dyz)/2 − dz² is +0.01, with z along the axis of Vzz. These counts move charge from anions to cations, so they compare only between sites with like neighbours, and to about 0.03 electron. A positive imbalance makes Vzz more positive, but uneven p orbitals, which aren't counted, often outweigh it.", "At Mg1, Mg2, Mg3, Cr, O1, O2, O3 and O4, a coarser mesh of k-points may change the gradient by up to a quarter, or by 0.04 × 10²¹ V/m² where it is small.", "The remaining notes are on the crystal's structure and ground state.", "Another structure of this formula, one from the Materials Project in space group P4/mmm too but with its atoms arranged differently, lies 6 meV per atom below the crystal.", "The lowest calculated mixture of competing phases rests on the fitted energy of Mn, with which that metal's compounds are usually off by 0.1 eV for each of its atoms, and seldom by over 0.3. Alloys and other metal-rich compounds of Mn are left out in r²SCAN+U, and one of them might lower the mixture.", "The Cr ions lie on a symmetry axis and, by a rough count from the net moment, may have their d level partly filled, and no run started from a Jahn–Teller distortion that alternates from ion to ion. So r²SCAN+U could have missed a gap that needs such a distortion, or an order of the orbitals or charges.", "The electrons with a U may settle in several states, and this is the lowest that a search found in this cell.", "The crystal comes out as a metal with its U, which suits insulators: a U favours moments, and an order of charges or orbitals that would open a gap can be missed."]}, "run_times": {"this_property": ["r²SCAN+U single point with electric field gradients, 2 runs (16 atoms, spin-polarised): 21 s (512 k-points) and 34 s (1,210 k-points) on 16 vCPUs (AMD EPYC).", "r²SCAN+U single point (16 atoms, 1,536 k-points, spin-polarised): 53 s on 16 vCPUs (AMD EPYC).", "Together these used 29 vCPU-minutes."]}}